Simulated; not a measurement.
{"formula": "CsYbSe2", "space_group": "P6_3/mmc", "property": "magnetic moments under pressure", "method": {"name": "r²SCAN+rVV10, from cells of slightly less and more volume with the shape and atoms relaxed, at 0 K", "program": "dft", "known_error": "In our tests of r²SCAN on three strongly magnetic metals, the net moment's fall with pressure was within 12% of the measured one in two of them, but three times too small in YFe₂, and in 29 crystals whose d ln m/d ln V was 1 or more, another meta-GGA found no magnetic order in half, and typically differed by a factor of two in the rest."}, "notes": ["The values leave out spin–orbit coupling.", "The remaining notes are on the crystal's structure and ground state.", "r²SCAN binds trivalent Yb too weakly, by about 0.6 eV for each Yb atom beyond its usual error, and divalent YbCl₂ by 0.4, in our tests against measurement. It also puts Yb's filled 4f levels too high, which narrows the gap of a compound of divalent Yb or closes it.", "r²SCAN+rVV10 can give a metal moments that are too large, or that the real one lacks, and can choose the wrong order."], "caution": "The crystal's structure or ground state is in some doubt; see the notes after the results.", "values": {"log_moment_slope_with_log_volume": -0.05, "hydrostatic_bulk_modulus_GPa": 37.2}, "measured": ["Measured: bulk modulus 45.8 GPa (powder, 295 K, synchrotron XRD in a diamond anvil cell)."], "structure": {"cell": {"a": 4.2, "c": 16.443}, "sites": [["Cs", "2c", "1/3", "2/3", 0.25], ["Yb", "2a", 0, 0, 0], ["Se", "4f", "1/3", "2/3", 0.5915]], "relaxed_in": "r²SCAN+rVV10", "starting_structure": "a measured one from the Crystallography Open Database"}, "ground_state": {"method": "r²SCAN+rVV10", "program": "dft", "energy_above_hull_meV_per_atom": 1, "magnetic_order": "antiferromagnetic"}, "notes_on_the_results": {"notes": ["With 2% less and more volume (steps of 0.02 in ln V), and the shape and atoms relaxed, in the same magnetic order, the pressure changes by +0.78 and −0.71 GPa, which is a bulk modulus of 37.2 GPa. Each 1% of volume changes a by 0.38% and c by 0.24%.", "The integral of the spin density's size, which is 0.20 μB per atom, changes by +0.10% when squeezed and by −0.10% when stretched, so d ln m/d ln V is −0.05.", "The remaining notes are on the crystal's structure and ground state.", "With an open 4f shell on Yb, the crystal may really have a gap: in our tests r²SCAN left none in NaYbS₂, to which HSE06 gave 2.2 eV."]}, "run_times": {"this_property": ["r²SCAN+rVV10 relaxation in a fixed cell, 6 runs (16 atoms, 180 k-points, spin-polarised): from 3.1 min (1 step) to 6.8 min (5 steps) on 16 vCPUs (AMD EPYC), summing to 29 min."]}}